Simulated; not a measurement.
{"formula": "LaAu", "space_group": "Cmcm", "property": "electric field gradients and quadrupole couplings", "method": {"name": "r²SCAN", "program": "dft", "known_error": "These runs use's own PAW data, which differ from the ground state's."}, "notes": ["The gradients are for atoms at rest. Vzz is the tensor's principal value of largest size. A coupling is the size of eQVzz/h, for the isotope's tabulated quadrupole moment Q (Stone, IAEA, INDC(NDS)-0833, 2021).", "Spin–orbit coupling is left out, which can move the gradients at and beside Au. In our tests it moved some heavy elements' by next to nothing, and Bi's in Bi₂Se₃ by over half."], "caution": "Some of these results are doubtful; see the notes after them.", "structure": {"cell": {"a": 3.992, "b": 11.548, "c": 4.811}, "sites": [["La", "4c", 0, 0.1349, 0.25], ["Au", "4c", 0, 0.4128, 0.25]], "relaxed_in": "r²SCAN", "starting_structure": "a calculated one from the Materials Project"}, "values": {"sites": {"La": {"Vzz_1e21_V_per_m2": -3.85, "asymmetry": 0.26, "isotope": "139La", "quadrupole_coupling_size_MHz": 19.2, "highest_NQR_line_MHz": 4.08}, "Au": {"Vzz_1e21_V_per_m2": 18.3, "asymmetry": 0.42, "Vzz_axis": "along a", "isotope": "197Au", "quadrupole_coupling_size_MHz": 242, "highest_NQR_line_MHz": 125}}}, "ground_state": {"method": "r²SCAN", "program": "dft", "energy_above_hull_meV_per_atom": 0, "magnetic_order": "none"}, "notes_on_the_results": {"notes": ["By Löwdin's projections in the DFT code, Au's d orbitals hold 9.56 electrons, and dxy + dx²−y² − (dxz + dyz)/2 − dz² is −0.01, with z along the axis of Vzz. These counts move charge from anions to cations, so they compare only between sites with like neighbours, and to about 0.03 electron. A positive imbalance makes Vzz more positive, but uneven p orbitals, which aren't counted, often outweigh it.", "The gradient at Au is less sure than the known error says. Those of linear gold(I) were 11 to 38% too small, and those of square-planar gold(III) up to 1.9 mm/s off, most of all where the measured one is near zero.", "At La, a coarser mesh of k-points may change the gradient by up to a quarter, or by 0.04 × 10²¹ V/m² where it is small."]}, "run_times": {"this_property": ["r²SCAN single point with electric field gradients (4 atoms, 9,000 k-points): 3.8 min on 4 vCPUs (Intel Xeon).", "r²SCAN single point with electric field gradients on a coarser k-mesh as a check (4 atoms, 3,600 k-points): 55 s on 4 vCPUs (Intel Xeon).", "r²SCAN single point (4 atoms, 1,920 k-points): 21 s on 4 vCPUs (AMD EPYC).", "Together these used 20 vCPU-minutes."]}}